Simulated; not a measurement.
{"material": "ZrNi₂Ga on BP(001)", "family": "metallic compounds on III–V and II–VI semiconductors", "design": {"semiconductor": "BP", "face": "(001)", "contact": "ZrNi2Ga"}, "name": "ZrNi₂Ga on BP(001)", "semiconductor": "BP", "semiconductor_face": "(001)", "contact": "ZrNi2Ga", "contact_structure": "relaxed from COD 1522464", "contact_space_group": "Fm-3m", "spin": "none, so any magnetic order is left out", "terminating_element": null, "segregated_element": null, "method": "Periodic cells of alternating semiconductor and contact, each with two interfaces and its own orientation of the contact, which takes the strain. The learned potential PET-MAD chose each cell's endings and arrangement. Our DFT code then relaxed all but the semiconductor's middle in r²SCAN (PAW, 480 eV). A barrier joins r²SCAN's Fermi level to the bulk's HSE06 band edges through the electrostatic potential in that middle, with spin–orbit coupling in the valence edge. It and the interface energy are means of the cell's two interfaces. The interface energy is against the bulk semiconductor and the strained contact, whose strain energy is the learned potential's, at the chemical potentials given, which are in the middle of any range that is left free, and against the pure element for any added atoms. That with no reservoir has each cell at the potentials that favour it least, of those that the two crystals allow. A relaxation has settled once its forces are under 0.12 eV/Å and the next step promises under 0.03 eV, or once they are under 0.35 eV/Å and two steps have gained under 0.03 eV.", "check_against_measurements": {"summary": "This method failed its comparison with measurements on such contacts. Against 47 published barriers of cleanly laid contacts on III–V crystals, nearly all pure metals and two on an antimony-covered face, it was 0.30 eV off (root mean square), and 0.19 eV too low on average. The difference between two contacts on one crystal was 0.22 eV off, which is worse than the 0.17 eV of predicting none, though the difference between two semiconductors under one metal did beat that. These compounds, the ordered alloys and interface energies are unchecked. So these values are this method's, and aren't known to be a real contact's.", "properties": {}}, "notes": ["every interface is clean and at 0 K; the search lets the outer 3 to 4 Å of each crystal mix, which for a reactive metal can take up most or all of the contact, as that may be only 11 Å thick", "the search is short and can miss the lowest arrangement, and the barriers have no image lowering or band bending", "the k-mesh is shifted to leave out the zone's centre, so states at a band's very edge aren't sampled; a negative barrier means that the Fermi level lies in the band, and its size is rough", "VASP supplied the band edges' small steps from the k-mesh to the true extrema, and the spin–orbit shift"], "caution": "Some of these results are doubtful; see the notes after them.", "electron_barrier_eV": 1.14, "hole_barrier_eV": 0.8, "hse06_band_gap_eV": 1.95, "interface_energy_J_per_m2": 0.65, "interface_energy_with_no_reservoir_J_per_m2": 1.59, "values_are": "means over the cells", "cells_without_a_result": 0, "barrier_standard_error_eV": 0.22, "barrier_standard_error_is": "from these cells' scatter", "chemical_potentials_against_the_elements_eV": {"B": -0.48, "P": -0.48, "Zr": -0.72, "Ni": -0.36, "Ga": -0.72}, "cells": [{"contact_face": "(100)", "contact_strains_percent": [5.7, 5.7], "area_angstrom2": 41.1, "formula": "B36Ga8Ni20P40Zr8", "electron_barrier_eV": 1.37, "hole_barrier_eV": 0.58, "interface_energy_J_per_m2": 0.51, "k_mesh": [4, 4, 1], "largest_force_eV_per_angstrom": 0.105, "relaxation_settled": true, "thickest_mixed_layer_angstrom": 0.0, "contact_atoms": 36, "contact_atoms_over_3.6_angstrom_from_the_semiconductors": 20, "structure_from_the_learned_potential": {"lattice_angstrom": [[6.409, 0.0, 0.0], [0.0, 6.409, 0.0], [3.129, -3.162, 34.456]], "species": ["Ni", "Ni", "Ni", "Ni", "Zr", "Ga", "Ga", "Zr", "Ni", "Ni", "Ni", "Ni", "P", "P", "P", "P", "B", "B", "B", "B", "P", "P", "P", "P", "B", "B", "B", "B", "P", "P", "P", "P", "B", "B", "B", "B", "P", "P", "P", "P", "B", "B", "B", "B", "P", "P", "P", "P", "B", "B", "B", "B", "P", "P", "P", "P", "B", "B", "B", "B", "P", "P", "P", "P", "B", "B", "B", "B", "P", "P", "P", "P", "B", "B", "B", "B", "P", "P", "P", "P", "B", "B", "B", "B", "P", "P", "P", "P", "Ni", "Ni", "Ni", "Ni", "Zr", "Ga", "Ga", "Zr", "Ni", "Ni", "Ni", "Ni", "Zr", "Zr", "Ga", "Ga", "Ni", "Ni", "Ni", "Ni", "Zr", "Zr", "Ga", "Ga"], "cartesian_positions_angstrom": [[4.976, 4.666, -14.439], [4.791, 1.65, -14.418], [1.537, 4.884, -14.404], [1.723, 1.432, -14.424], [3.169, 3.235, -13.026], [0.028, 3.171, -12.974], [3.23, 6.385, -12.929], [-0.034, 6.428, -12.927], [4.834, 4.72, -11.744], [1.567, 4.769, -11.739], [4.785, 1.69, -11.744], [1.618, 1.64, -11.742], [1.588, 6.411, -10.247], [4.826, 6.411, -10.271], [4.797, 3.206, -10.176], [1.621, 3.205, -10.198], [3.21, 6.409, -9.117], [6.408, 6.413, -9.083], [6.416, 3.204, -9.069], [3.205, 3.208, -9.044], [0.002, 1.598, -7.94], [3.207, 4.822, -7.943], [3.207, 1.589, -7.945], [6.411, 4.813, -7.943], [1.605, 1.597, -6.804], [4.807, 1.599, -6.804], [4.808, 4.813, -6.804], [1.604, 4.815, -6.805], [1.601, 0.001, -5.666], [1.604, 3.206, -5.676], [4.809, 0.001, -5.668], [4.806, 3.206, -5.675], [3.205, 3.205, -4.536], [3.205, 0.0, -4.532], [6.409, 3.205, -4.537], [6.409, 0.0, -4.53], [3.205, 4.807, -3.399], [3.205, 1.602, -3.399], [6.409, 4.807, -3.399], [6.409, 1.602, -3.399], [4.807, 1.602, -2.266], [4.807, 4.807, -2.266], [1.602, 1.602, -2.266], [1.602, 4.807, -2.266], [4.807, 3.205, -1.133], [4.807, 0.0, -1.133], [1.602, 3.205, -1.133], [1.602, 0.0, -1.133], [0.0, 0.0, 0.0], [0.0, 3.205, 0.0], [3.205, 0.0, 0.0], [3.205, 3.205, 0.0], [0.0, 1.602, 1.133], [0.0, 4.807, 1.133], [3.205, 1.602, 1.133], [3.205, 4.807, 1.133], [1.602, 4.807, 2.266], [1.602, 1.602, 2.266], [4.807, 4.807, 2.266], [4.807, 1.602, 2.266], [1.602, 0.0, 3.399], [1.602, 3.205, 3.399], [4.807, 0.0, 3.399], [4.807, 3.205, 3.399], [3.204, 3.204, 4.537], [3.205, -0.0, 4.535], [-0.0, 3.204, 4.532], [-0.0, -0.001, 4.534], [3.204, 4.808, 5.674], [3.204, 1.6, 5.673], [-0.001, 4.805, 5.668], [-0.001, 1.602, 5.668], [4.809, 1.602, 6.805], [1.597, 4.807, 6.804], [1.598, 1.602, 6.805], [4.81, 4.806, 6.806], [4.813, 6.408, 7.942], [1.591, 6.408, 7.943], [1.6, 3.204, 7.941], [4.805, 3.203, 7.944], [3.204, 6.406, 9.052], [3.2, 3.208, 9.08], [6.409, 3.2, 9.073], [6.406, 6.412, 9.103], [3.201, 1.587, 10.192], [3.199, 4.822, 10.215], [6.407, 4.79, 10.229], [6.405, 1.616, 10.253], [4.797, 4.764, 11.741], [1.608, 4.817, 11.747], [4.748, 1.62, 11.746], [1.658, 1.568, 11.745], [0.018, 3.16, 12.952], [6.379, 0.013, 12.937], [3.168, 3.219, 12.962], [3.23, 6.364, 13.002], [4.856, 4.722, 14.409], [1.436, 4.931, 14.427], [1.633, 1.547, 14.416], [4.658, 1.755, 14.434], [6.26, 0.108, 15.809], [3.066, 3.324, 15.827], [6.391, 3.203, 15.806], [3.175, 0.007, 15.813], [1.437, 4.944, 17.206], [4.651, 1.758, 17.204], [1.674, 1.498, 17.242], [4.894, 4.685, 17.25], [3.277, -0.077, 18.626], [6.466, 3.119, 18.648], [3.148, 3.234, 18.662], [6.363, 0.021, 18.629]]}, "structure_relaxed_in_r2scan": {"lattice_angstrom": [[6.409, 0.0, 0.0], [0.0, 6.409, 0.0], [3.12, -3.085, 34.4]], "species": ["Ni", "Ni", "Ni", "Ni", "Zr", "Ga", "Ga", "Zr", "Ni", "Ni", "Ni", "Ni", "P", "P", "P", "P", "B", "B", "B", "B", "P", "P", "P", "P", "B", "B", "B", "B", "P", "P", "P", "P", "B", "B", "B", "B", "P", "P", "P", "P", "B", "B", "B", "B", "P", "P", "P", "P", "B", "B", "B", "B", "P", "P", "P", "P", "B", "B", "B", "B", "P", "P", "P", "P", "B", "B", "B", "B", "P", "P", "P", "P", "B", "B", "B", "B", "P", "P", "P", "P", "B", "B", "B", "B", "P", "P", "P", "P", "Ni", "Ni", "Ni", "Ni", "Zr", "Ga", "Ga", "Zr", "Ni", "Ni", "Ni", "Ni", "Zr", "Zr", "Ga", "Ga", "Ni", "Ni", "Ni", "Ni", "Zr", "Zr", "Ga", "Ga"], "cartesian_positions_angstrom": [[4.98, 4.524, -14.407], [4.623, 1.706, -14.357], [1.419, 4.912, -14.356], [1.774, 1.319, -14.406], [3.008, 3.264, -13.056], [0.027, 3.123, -12.977], [3.227, 6.328, -12.975], [-0.199, 6.469, -13.052], [4.806, 4.684, -11.727], [1.501, 4.939, -11.712], [4.707, 1.743, -11.713], [1.601, 1.485, -11.725], [1.612, 6.418, -10.163], [4.829, 6.413, -10.297], [4.814, 3.214, -10.158], [1.622, 3.209, -10.293], [3.24, 6.409, -9.101], [6.4, 6.418, -9.083], [6.442, 3.205, -9.099], [3.194, 3.214, -9.08], [0.009, 1.607, -7.947], [3.213, 4.813, -7.946], [3.213, 1.605, -7.952], [6.418, 4.81, -7.952], [1.61, 1.598, -6.812], [4.814, 1.611, -6.812], [4.815, 4.803, -6.812], [1.609, 4.817, -6.811], [1.606, 0.002, -5.672], [1.608, 3.207, -5.679], [4.812, 0.002, -5.679], [4.811, 3.207, -5.673], [3.207, 3.205, -4.537], [3.209, 0.0, -4.538], [6.414, 3.205, -4.538], [6.411, 0.001, -4.537], [3.205, 4.807, -3.399], [3.205, 1.602, -3.399], [6.409, 4.807, -3.399], [6.409, 1.602, -3.399], [4.807, 1.602, -2.266], [4.807, 4.807, -2.266], [1.602, 1.602, -2.266], [1.602, 4.807, -2.266], [4.807, 3.205, -1.133], [4.807, 0.0, -1.133], [1.602, 3.205, -1.133], [1.602, 0.0, -1.133], [0.0, 0.0, 0.0], [0.0, 3.205, 0.0], [3.205, 0.0, 0.0], [3.205, 3.205, 0.0], [0.0, 1.602, 1.133], [0.0, 4.807, 1.133], [3.205, 1.602, 1.133], [3.205, 4.807, 1.133], [1.602, 4.807, 2.266], [1.602, 1.602, 2.266], [4.807, 4.807, 2.266], [4.807, 1.602, 2.266], [1.602, 0.0, 3.399], [1.602, 3.205, 3.399], [4.807, 0.0, 3.399], [4.807, 3.205, 3.399], [3.205, 3.209, 4.538], [3.206, 0.001, 4.537], [0.001, 3.207, 4.537], [0.0, 0.004, 4.538], [3.207, 4.812, 5.68], [3.207, 1.605, 5.673], [0.003, 4.81, 5.674], [0.003, 1.607, 5.679], [4.804, 1.61, 6.812], [1.599, 4.815, 6.814], [1.612, 1.608, 6.812], [4.817, 4.813, 6.813], [4.814, 6.417, 7.948], [1.606, 6.418, 7.954], [1.608, 3.212, 7.948], [4.811, 3.212, 7.954], [3.216, 6.399, 9.082], [3.206, 3.238, 9.101], [6.42, 3.195, 9.084], [6.41, 6.443, 9.103], [3.217, 1.609, 10.162], [3.211, 4.827, 10.296], [6.42, 4.815, 10.165], [6.416, 1.623, 10.298], [4.942, 4.7, 11.715], [1.489, 4.806, 11.728], [4.689, 1.601, 11.729], [1.743, 1.496, 11.716], [0.068, 3.004, 13.056], [6.336, 0.018, 12.983], [3.13, 3.225, 12.985], [3.272, 6.21, 13.059], [4.928, 4.623, 14.363], [1.338, 4.971, 14.41], [1.721, 1.419, 14.363], [4.544, 1.768, 14.41], [6.18, 0.155, 15.77], [2.976, 3.36, 15.771], [6.389, 3.146, 15.834], [3.183, -0.056, 15.835], [1.344, 4.987, 17.17], [4.548, 1.784, 17.171], [1.694, 1.427, 17.24], [4.9, 4.63, 17.24], [3.279, -0.138, 18.639], [6.484, 3.068, 18.639], [3.061, 3.275, 18.574], [6.268, 0.069, 18.571]]}}, {"contact_face": "(311)", "contact_strains_percent": [5.7, -4.4], "area_angstrom2": 61.6, "formula": "B54Ga14Ni28P60Zr17", "electron_barrier_eV": 0.92, "hole_barrier_eV": 1.03, "interface_energy_J_per_m2": 0.79, "rough_electron_barriers_at_the_semiconductors_upper_and_lower_faces_from_the_field_in_its_middle_eV": [0.79, 1.05], "k_mesh": [4, 4, 1], "largest_force_eV_per_angstrom": 0.052, "relaxation_settled": true, "thickest_mixed_layer_angstrom": 0.0, "contact_atoms": 59, "contact_atoms_over_3.6_angstrom_from_the_semiconductors": 41, "structure_from_the_learned_potential": {"lattice_angstrom": [[3.205, 6.409, 0.0], [-6.409, 6.409, 0.0], [-0.382, 1.724, 36.339]], "species": ["Ni", "Ni", "Ga", "Ga", "Ni", "Ni", "Zr", "Zr", "Ga", "Ga", "Ni", "Ni", "Ni", "Ni", "Zr", "Zr", "P", "P", "P", "P", "P", "P", "B", "B", "B", "B", "B", "B", "P", "P", "P", "P", "P", "P", "B", "B", "B", "B", "B", "B", "P", "P", "P", "P", "P", "P", "B", "B", "B", "B", "B", "B", "P", "P", "P", "P", "P", "P", "B", "B", "B", "B", "B", "B", "P", "P", "P", "P", "P", "P", "B", "B", "B", "B", "B", "B", "P", "P", "P", "P", "P", "P", "B", "B", "B", "B", "B", "B", "P", "P", "P", "P", "P", "P", "B", "B", "B", "B", "B", "B", "P", "P", "P", "P", "P", "P", "B", "B", "B", "B", "B", "B", "P", "P", "P", "P", "P", "P", "B", "B", "B", "B", "B", "B", "P", "P", "P", "P", "P", "P", "Zr", "Zr", "Zr", "Zr", "Ni", "Ni", "Ni", "Ga", "Ga", "Ni", "Zr", "Ni", "Ni", "Ga", "Ni", "Ni", "Ga", "Zr", "Zr", "Ni", "Ni", "Ga", "Ga", "Ni", "Ni", "Zr", "Zr", "Ni", "Ni", "Ga", "Ga", "Ni", "Ni", "Zr", "Zr", "Ni", "Ni", "Ga", "Ga", "Ni", "Ni", "Zr", "Zr"], "cartesian_positions_angstrom": [[0.836, 5.685, -14.551], [-2.857, 9.253, -14.856], [-0.927, 1.225, -14.225], [-4.37, 4.506, -14.404], [0.666, 3.079, -13.946], [-2.64, 6.238, -14.013], [-3.908, 11.052, -12.924], [-0.641, 7.9, -13.59], [-3.468, 8.176, -12.796], [-0.432, 5.05, -12.724], [-1.852, 2.974, -12.572], [-4.994, 6.213, -12.628], [1.329, 6.79, -12.169], [-1.688, 9.835, -12.28], [-2.945, 5.202, -11.577], [0.301, 2.007, -11.579], [-1.654, 3.301, -10.282], [-4.868, 6.514, -10.285], [1.602, 6.021, -10.175], [-1.603, 9.182, -10.216], [-1.546, 6.858, -10.158], [1.691, 3.692, -10.166], [-3.219, 6.462, -9.117], [-0.011, 3.27, -9.13], [-3.196, 12.762, -9.078], [-0.0, 9.548, -9.094], [-3.175, 9.616, -9.06], [0.005, 6.41, -9.045], [-3.219, 4.804, -7.991], [-0.002, 1.611, -7.99], [-3.252, 8.023, -7.932], [-0.048, 4.816, -7.925], [0.054, 8.0, -7.909], [-3.142, 11.204, -7.907], [1.605, 4.802, -6.818], [-1.603, 8.008, -6.82], [-4.832, 8.011, -6.805], [-1.632, 4.799, -6.807], [-1.573, 1.615, -6.794], [-4.778, 4.816, -6.786], [-1.604, 3.207, -5.663], [-1.612, 6.408, -5.676], [-1.592, 9.609, -5.672], [-4.805, 6.414, -5.662], [1.594, 3.205, -5.672], [1.614, 6.408, -5.675], [3.207, 6.405, -4.53], [-0.002, 3.21, -4.53], [0.0, 6.409, -4.542], [0.002, 9.609, -4.528], [-3.205, 6.415, -4.53], [-3.204, 9.614, -4.54], [0.0, 1.602, -3.399], [0.0, 4.807, -3.399], [0.0, 8.012, -3.399], [-3.205, 4.807, -3.399], [-3.205, 8.012, -3.399], [-3.205, 11.216, -3.399], [-1.602, 11.216, -2.266], [-4.807, 8.012, -2.266], [1.602, 4.807, -2.266], [1.602, 8.012, -2.266], [-1.602, 4.807, -2.266], [-1.602, 8.012, -2.266], [-4.807, 6.409, -1.133], [1.602, 3.205, -1.133], [1.602, 6.409, -1.133], [-1.602, 3.205, -1.133], [-1.602, 6.409, -1.133], [-1.602, 9.614, -1.133], [0.0, 9.614, 0.0], [-3.205, 6.409, 0.0], [-3.205, 9.614, 0.0], [3.205, 6.409, 0.0], [0.0, 3.205, 0.0], [0.0, 6.409, 0.0], [-3.205, 4.807, 1.133], [-3.205, 8.012, 1.133], [-3.205, 11.216, 1.133], [0.0, 1.602, 1.133], [0.0, 4.807, 1.133], [0.0, 8.012, 1.133], [1.602, 8.012, 2.266], [-1.602, 4.807, 2.266], [-1.602, 8.012, 2.266], [-1.602, 11.216, 2.266], [-4.807, 8.012, 2.266], [1.602, 4.807, 2.266], [-1.602, 3.205, 3.399], [-1.602, 6.409, 3.399], [-1.602, 9.614, 3.399], [-4.807, 6.409, 3.399], [1.602, 3.205, 3.399], [1.602, 6.409, 3.399], [3.203, 6.405, 4.531], [-0.003, 3.208, 4.527], [-0.0, 6.423, 4.532], [-0.003, 9.622, 4.542], [-3.205, 6.406, 4.537], [-3.198, 9.601, 4.536], [-0.003, 1.601, 5.659], [-0.007, 4.818, 5.651], [-0.009, 8.024, 5.68], [-3.211, 4.816, 5.684], [-3.194, 7.994, 5.68], [-3.194, 11.204, 5.661], [1.602, 4.78, 6.759], [-4.808, 7.977, 6.784], [-1.606, 1.643, 6.798], [-1.597, 4.842, 6.806], [-1.61, 11.201, 6.835], [-1.598, 8.016, 6.854], [1.605, 6.396, 7.844], [-4.815, 9.57, 7.88], [-4.815, 6.396, 7.96], [-1.604, 3.287, 7.934], [-1.611, 9.602, 7.997], [-1.587, 6.41, 8.019], [3.146, 6.418, 9.031], [0.024, 3.207, 9.034], [-3.263, 9.588, 9.069], [0.13, 6.382, 9.09], [-3.197, 3.254, 9.102], [-3.258, 6.399, 9.183], [-3.521, 11.215, 10.11], [-0.306, 1.632, 10.126], [0.415, 8.062, 10.131], [0.445, 4.668, 10.311], [-3.481, 8.03, 10.323], [-3.409, 4.793, 10.392], [-1.438, 6.423, 11.063], [-5.343, 6.469, 11.727], [-1.579, 2.606, 12.286], [-4.12, 10.083, 12.39], [-0.103, 4.738, 12.548], [-3.039, 7.714, 12.514], [-3.154, 5.054, 12.695], [-1.265, 9.35, 12.991], [1.781, 6.384, 13.246], [0.777, 2.123, 13.763], [-1.05, 6.688, 14.222], [-2.46, 11.414, 14.036], [0.977, 8.258, 14.628], [-4.015, 6.744, 14.521], [-3.084, 9.004, 14.644], [1.56, 4.53, 14.729], [-0.703, 3.783, 14.872], [-3.565, 3.87, 15.463], [-0.384, 0.602, 15.876], [-1.749, 5.603, 16.358], [-5.105, 8.958, 16.19], [-0.08, 7.651, 16.789], [-3.155, 10.594, 16.46], [-1.529, 2.981, 17.162], [-4.52, 5.777, 16.724], [-2.967, 7.769, 17.231], [0.447, 4.762, 17.422], [-1.27, 9.674, 17.96], [1.724, 6.854, 18.236], [-2.742, 4.991, 18.422], [0.42, 1.891, 18.445], [-0.988, 6.686, 18.856], [-4.026, 9.624, 18.633], [-2.61, 11.81, 19.03], [0.668, 8.674, 19.565], [-3.863, 7.068, 19.734], [-0.618, 3.985, 19.73], [-2.211, 8.819, 20.117], [1.085, 5.611, 20.238], [-3.966, 4.387, 20.412], [-0.402, 0.862, 20.74], [-5.047, 9.096, 21.09], [-1.893, 5.832, 21.189]]}, "structure_relaxed_in_r2scan": {"lattice_angstrom": [[3.205, 6.409, 0.0], [-6.409, 6.409, 0.0], [-0.546, 1.652, 36.291]], "species": ["Ni", "Ni", "Ga", "Ga", "Ni", "Ni", "Zr", "Zr", "Ga", "Ga", "Ni", "Ni", "Ni", "Ni", "Zr", "Zr", "P", "P", "P", "P", "P", "P", "B", "B", "B", "B", "B", "B", "P", "P", "P", "P", "P", "P", "B", "B", "B", "B", "B", "B", "P", "P", "P", "P", "P", "P", "B", "B", "B", "B", "B", "B", "P", "P", "P", "P", "P", "P", "B", "B", "B", "B", "B", "B", "P", "P", "P", "P", "P", "P", "B", "B", "B", "B", "B", "B", "P", "P", "P", "P", "P", "P", "B", "B", "B", "B", "B", "B", "P", "P", "P", "P", "P", "P", "B", "B", "B", "B", "B", "B", "P", "P", "P", "P", "P", "P", "B", "B", "B", "B", "B", "B", "P", "P", "P", "P", "P", "P", "B", "B", "B", "B", "B", "B", "P", "P", "P", "P", "P", "P", "Zr", "Zr", "Zr", "Zr", "Ni", "Ni", "Ni", "Ga", "Ga", "Ni", "Zr", "Ni", "Ni", "Ga", "Ni", "Ni", "Ga", "Zr", "Zr", "Ni", "Ni", "Ga", "Ga", "Ni", "Ni", "Zr", "Zr", "Ni", "Ni", "Ga", "Ga", "Ni", "Ni", "Zr", "Zr", "Ni", "Ni", "Ga", "Ga", "Ni", "Ni", "Zr", "Zr"], "cartesian_positions_angstrom": [[0.658, 5.769, -14.781], [-2.637, 9.105, -14.894], [-0.958, 1.211, -14.289], [-4.332, 4.535, -14.385], [0.588, 3.116, -13.995], [-2.604, 6.309, -13.975], [-3.878, 11.065, -13.225], [-0.625, 7.94, -13.447], [-3.477, 8.24, -12.783], [-0.355, 5.067, -12.764], [-1.8, 2.968, -12.549], [-5.01, 6.217, -12.577], [1.4, 6.708, -12.237], [-1.726, 9.892, -12.259], [-2.903, 5.208, -11.634], [0.328, 2.014, -11.631], [-1.659, 3.317, -10.263], [-4.87, 6.529, -10.27], [1.601, 6.023, -10.196], [-1.592, 9.215, -10.205], [-1.548, 6.856, -10.127], [1.67, 3.678, -10.13], [-3.222, 6.461, -9.11], [-0.014, 3.265, -9.114], [-3.204, 12.755, -9.079], [0.004, 9.543, -9.077], [-3.174, 9.62, -9.057], [0.02, 6.413, -9.047], [-3.219, 4.803, -7.982], [-0.012, 1.604, -7.984], [-3.252, 8.028, -7.928], [-0.045, 4.822, -7.923], [0.05, 7.995, -7.898], [-3.151, 11.202, -7.902], [1.602, 4.802, -6.813], [-1.606, 8.005, -6.813], [-4.835, 8.013, -6.805], [-1.632, 4.806, -6.803], [-1.576, 1.608, -6.784], [-4.78, 4.812, -6.784], [-1.603, 3.208, -5.662], [-1.615, 6.41, -5.671], [-1.594, 9.608, -5.668], [-4.807, 6.414, -5.663], [1.59, 3.207, -5.67], [1.613, 6.405, -5.668], [3.208, 6.404, -4.529], [-0.002, 3.21, -4.529], [-0.001, 6.408, -4.54], [0.001, 9.609, -4.529], [-3.207, 6.414, -4.529], [-3.206, 9.613, -4.539], [0.0, 1.602, -3.399], [0.0, 4.807, -3.399], [0.0, 8.012, -3.399], [-3.205, 4.807, -3.399], [-3.205, 8.012, -3.399], [-3.205, 11.216, -3.399], [-1.602, 11.216, -2.266], [-4.807, 8.012, -2.266], [1.602, 4.807, -2.266], [1.602, 8.012, -2.266], [-1.602, 4.807, -2.266], [-1.602, 8.012, -2.266], [-4.807, 6.409, -1.133], [1.602, 3.205, -1.133], [1.602, 6.409, -1.133], [-1.602, 3.205, -1.133], [-1.602, 6.409, -1.133], [-1.602, 9.614, -1.133], [0.0, 9.614, 0.0], [-3.205, 6.409, 0.0], [-3.205, 9.614, 0.0], [3.205, 6.409, 0.0], [0.0, 3.205, 0.0], [0.0, 6.409, 0.0], [-3.205, 4.807, 1.133], [-3.205, 8.012, 1.133], [-3.205, 11.216, 1.133], [0.0, 1.602, 1.133], [0.0, 4.807, 1.133], [0.0, 8.012, 1.133], [1.602, 8.012, 2.266], [-1.602, 4.807, 2.266], [-1.602, 8.012, 2.266], [-1.602, 11.216, 2.266], [-4.807, 8.012, 2.266], [1.602, 4.807, 2.266], [-1.602, 3.205, 3.399], [-1.602, 6.409, 3.399], [-1.602, 9.614, 3.399], [-4.807, 6.409, 3.399], [1.602, 3.205, 3.399], [1.602, 6.409, 3.399], [3.202, 6.412, 4.528], [-0.002, 3.211, 4.53], [0.001, 6.421, 4.536], [-0.002, 9.62, 4.54], [-3.202, 6.406, 4.536], [-3.197, 9.607, 4.536], [-0.005, 1.608, 5.662], [-0.002, 4.819, 5.66], [-0.004, 8.026, 5.681], [-3.202, 4.813, 5.683], [-3.19, 7.998, 5.676], [-3.196, 11.217, 5.653], [1.611, 4.803, 6.765], [-4.803, 7.988, 6.779], [-1.608, 1.646, 6.807], [-1.591, 4.834, 6.818], [-1.61, 11.209, 6.812], [-1.592, 8.013, 6.849], [1.608, 6.419, 7.868], [-4.8, 9.59, 7.875], [-4.807, 6.4, 7.94], [-1.6, 3.274, 7.966], [-1.613, 9.618, 7.973], [-1.584, 6.405, 8.011], [3.166, 6.438, 9.018], [0.056, 3.215, 9.045], [-3.248, 9.594, 9.074], [0.129, 6.405, 9.096], [-3.224, 3.279, 9.105], [-3.256, 6.41, 9.16], [-3.481, 11.233, 10.092], [-0.082, 1.627, 10.132], [0.22, 8.092, 10.15], [0.467, 4.69, 10.293], [-3.421, 8.036, 10.304], [-3.433, 4.819, 10.382], [-1.44, 6.441, 11.101], [-5.298, 6.454, 11.817], [-1.505, 2.544, 12.174], [-4.08, 10.113, 12.377], [-0.101, 4.705, 12.506], [-3.081, 7.732, 12.517], [-3.103, 5.008, 12.711], [-1.206, 9.277, 13.013], [1.708, 6.358, 13.179], [0.787, 2.172, 13.72], [-1.106, 6.669, 14.211], [-2.435, 11.381, 14.05], [0.918, 8.291, 14.527], [-4.042, 6.778, 14.537], [-3.053, 9.008, 14.658], [1.572, 4.503, 14.72], [-0.718, 3.795, 14.792], [-3.598, 3.882, 15.491], [-0.431, 0.589, 15.758], [-1.737, 5.587, 16.369], [-5.065, 8.888, 16.167], [-0.108, 7.603, 16.737], [-3.196, 10.598, 16.477], [-1.483, 2.904, 16.981], [-4.574, 5.852, 16.708], [-2.948, 7.774, 17.292], [0.438, 4.701, 17.391], [-1.338, 9.72, 17.944], [1.744, 6.788, 18.143], [-2.808, 5.018, 18.418], [0.451, 1.839, 18.372], [-0.92, 6.552, 18.899], [-4.057, 9.67, 18.737], [-2.592, 11.801, 19.045], [0.662, 8.664, 19.342], [-3.956, 7.113, 19.786], [-0.668, 3.956, 19.743], [-2.149, 8.673, 20.136], [1.116, 5.496, 20.197], [-3.986, 4.261, 20.419], [-0.531, 0.866, 20.591], [-5.168, 9.048, 21.084], [-2.058, 5.762, 21.161]]}}], "notes_on_the_results": {"notes": ["in cells 1 and 2 the two interfaces together are rich in the semiconductor's anions, as the search could choose among a face's endings and add atoms; a real contact with fewer to draw on could have another barrier", "the search could add or remove atoms at the chemical potentials given, as if from a reservoir, and the interface energy includes what that gained; had the two crystals been their only source, with pure elements left over, the same cells would give 1.59 J/m², or less if those elements reacted in turn"]}, "run_times": ["structure search with the learned potential PET-MAD, 2 runs (112 to 173 atoms): 650 to 1,094 s each on 16 vCPUs (AMD EPYC).", "r²SCAN relaxation in our DFT code, 2 runs (112 to 173 atoms): 127 to 420 s each on 16 vCPUs (AMD EPYC, Intel Xeon).", "r²SCAN single point in our DFT code (112 atoms): 208 s on 16 vCPUs (AMD EPYC).", "r²SCAN single point in our DFT code (173 atoms): 191 s on 16 vCPUs (AMD EPYC)."]}